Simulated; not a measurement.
{"series": "On fluorides and fluorinated surfaces, AlCl(CH₃)₂ hands one Cl to a metal atom that has 1 already, and leaves with one of the surface's halogen atoms", "what_changes": "the surface", "about": "These values are gathered from the members' own records, and the series may have further members that aren't given here. A pair of members is compared in the methods that have both. The methods disagree on it if two put it in opposite orders, each by more than any stated margin, and it's otherwise too close to tell if one is within that margin. Signs are counted likewise. A percentage is null where the mean size is within the margin. Agreement between methods doesn't show that they're right.", "quantities": [{"quantity": "the barrier from the lowest earlier minimum on the surface to the saddle, in eV", "methods_and_checks": ["A model of a step in thermal atomic layer etching. Materials and reagents are varied systematically, so this pair needn't be a known or workable etch. A star marks what is bound to the surface. Each gas is the one written molecule, though some would condense or form dimers, as those of Al and Ga do strongly. Plane-wave PAW DFT on slabs in the DFT code, with no zero-point terms. A learned potential proposed the structures, r²SCAN+rVV10 converged them, and any other method is a single point on those. This sort missed our check against the temperatures at which chlorosilanes begin to exchange Cl for F on fluoride powders, which tests only an order. Over 14 cases, the path's highest point over the free reagent in r²SCAN+rVV10 put 16 of 22 like pairs (73%) in the measured order, where the mark was 75% and chance gives 50%. No other reagent or sort of surface was tested. Si(CH₃)₄, which doesn't react, lay above SiCl₄ on 5 of the 5 fluorides that have both values, where the mark was 5 of 6. No single step's measured barrier was found. RPBE has no dispersion term, so can put a state that dispersion binds, as it does a large adsorbed molecule, far too high. The methods' agreement is therefore also counted without it. A search with twice the effort and another seed led DFT to a highest saddle or a product over 0.1 eV lower in 8 of 28 repeated cases (by up to 1.19 eV), and to another sort of outcome in 3. On bare oxides alone, it found a lower one in 4 of 7. "], "members": [{"member": "GaF₃(01-12) at its fivefold site", "note": "F* + AlCl(CH₃)₂ → Cl* + AlF(CH₃)₂. Al goes to a terminal F that isn't bonded to that Ga atom. Once the gas had left, the ligand moved to another atom. Its starting surface may be metastable. The path rises with no saddle."}, {"member": "HfF₄(100)", "note": "F* + AlCl(CH₃)₂ → Cl* + AlF(CH₃)₂. Al goes to a terminal F that isn't bonded to that Hf atom. The Al–F bond is already made at the path's start, and its forming may have a barrier. In r²SCAN+rVV10 this path's own products lie 1.3 eV above the saddle. Its own record lists a doubt. Its saddle is very loose, or another motion's. ", "r²SCAN+rVV10": 0.81, "HSE06-D3(BJ)": 0.79, "rev-vdW-DF2": 0.72, "RPBE": 0.6, "ωB97M-V": 0.78}, {"member": "InF₃(01-12)", "note": "F* + AlCl(CH₃)₂ → Cl* + AlF(CH₃)₂. Al goes to a bridging F of the same In atom. Another pose relaxed to a reacted state, so there may be an easier way. The Al–F bond is already made at the path's start, and its forming may have a barrier. In r²SCAN+rVV10 this path's own products lie 0.9 eV above the saddle. No path was converged up to one of its minima, so a higher saddle may lie there. Its own record lists a doubt. It counts from the gas bound at another site.", "r²SCAN+rVV10": 1.1, "HSE06-D3(BJ)": 1.34, "rev-vdW-DF2": 1.21, "RPBE": 1.89, "ωB97M-V": 1.16}, {"member": "LaF₃(0001)", "note": "F* + AlCl(CH₃)₂ → Cl* + AlF(CH₃)₂. Al goes to a bridging F that isn't bonded to that La atom. The Al–F bond is already made at the path's start, and its forming may have a barrier. The path starts after a move of one of the surface's F, whose barrier is unknown. In r²SCAN+rVV10 this path's own products lie 1.1 eV above the saddle. Once the gas had left, the ligand moved to another atom. Only a part of the step has a saddle."}, {"member": "ScF₃(100) at its fivefold site", "note": "F* + AlCl(CH₃)₂ → Cl* + AlF(CH₃)₂. Al goes to a bridging F of the same Sc atom. In r²SCAN+rVV10 this path's own products lie 1.4 eV above the saddle. No path was converged up to one of its minima, so a higher saddle may lie there. In r²SCAN+rVV10 another proposed path, which wasn't followed, has a saddle 0.2 eV lower. Its path's highest saddle is another motion's."}, {"member": "ZnF₂(110)", "note": "F* + AlCl(CH₃)₂ → Cl* + AlF(CH₃)₂. Al goes to a bridging F of the same Zn atom. The Al–F bond is already made at the path's start, and its forming may have a barrier. In r²SCAN+rVV10 this path's own products lie 2.3 eV above the saddle. Other bonds have also changed by the path's end. Another bond has changed by its saddle, so its barrier may be partly another reaction's. Other bonds changed too, so its value isn't this step's."}, {"member": "fluorinated monoclinic HfO₂(-111), with 18.3 F per nm²", "note": "F* + AlCl(CH₃)₂ → Cl* + AlF(CH₃)₂. Al goes to a bridging F that isn't bonded to that Hf atom. In r²SCAN+rVV10 this path's own products lie 0.7 eV above the saddle. In r²SCAN+rVV10 another proposed path, which wasn't followed, has a saddle 0.7 eV lower. Once the gas had left, the ligand moved to another atom. Its own record lists a doubt.", "r²SCAN+rVV10": 0.81, "HSE06-D3(BJ)": 0.88, "rev-vdW-DF2": 0.81, "RPBE": 1.05, "ωB97M-V": 0.76}, {"member": "fluorinated monoclinic ZrO₂(-111), with 18.0 F per nm²", "note": "F* + AlCl(CH₃)₂ → Cl* + AlF(CH₃)₂. Al goes to a bridging F that isn't bonded to that Zr atom. In r²SCAN+rVV10 this path's own products lie 0.8 eV above the saddle. In r²SCAN+rVV10 another proposed path, which wasn't followed, has a saddle 0.6 eV lower. Once the gas had left, the ligand moved to another atom. Its own record lists a doubt.", "r²SCAN+rVV10": 0.76, "HSE06-D3(BJ)": 0.94, "rev-vdW-DF2": 0.81, "RPBE": 0.97, "ωB97M-V": 0.76}, {"member": "fluorinated wurtzite ZnO(10-10), with 11.9 F per nm²", "note": "F* + AlCl(CH₃)₂ → Cl* + AlF(CH₃)₂. Al goes to a bridging F of the same Zn atom. The Al–F bond is already made at the path's start, and its forming may have a barrier. In r²SCAN+rVV10 this path's own products lie 1.2 eV above the saddle. DFT also followed a path whose top lies 0.13 eV lower. It's on the prepared surface, which can rebuild to a lower form. Its own record lists a doubt.", "r²SCAN+rVV10": 0.14, "HSE06-D3(BJ)": 0.17, "rev-vdW-DF2": 0.14, "RPBE": 0.19}, {"member": "fluorinated α-Al₂O₃(0001), with 10.2 F per nm²", "note": "F* + AlCl(CH₃)₂ → Cl* + AlF(CH₃)₂. Al goes to a bridging F of the same Al atom. No path was found."}, {"member": "fluorinated α-Al₂O₃(0001), with 15.3 F per nm²", "note": "F* + AlCl(CH₃)₂ → Cl* + AlF(CH₃)₂. Al goes to a bridging F of the same Al atom. The path also pulls the metal atom from its site. In r²SCAN+rVV10 this path's own products lie 1.2 eV above the saddle. In r²SCAN+rVV10 another proposed path, which wasn't followed, has a saddle 0.2 eV lower. Its path ends far above the lowest product."}, {"member": "fluorinated β-Ga₂O₃(010), with 11.6 F per nm²", "note": "No reliable value was found."}, {"member": "α-AlF₃(01-12) at its fivefold site", "note": "F* + AlCl(CH₃)₂ → Cl* + AlF(CH₃)₂. Al goes to a bridging F that isn't bonded to that Al atom. In r²SCAN+rVV10 this path's own products lie 1.7 eV above the saddle. Once the gas had left, the ligand moved to another atom. Its starting surface may be metastable. Only a part of the step has a saddle."}, {"member": "α-AlF₃(01-12) at its sixfold site", "note": "F* + AlCl(CH₃)₂ → Cl* + AlF(CH₃)₂. Al goes to a terminal F that isn't bonded to that Al atom. Once the gas had left, the ligand moved to another atom. No saddle was found on its path, and the barrier is unknown."}, {"member": "α-AlF₃(01-12) with one added AlF₃ unit", "note": "F* + AlCl(CH₃)₂ → Cl* + AlF(CH₃)₂. Al goes to a bridging F of the same Al atom. No path was converged up to one of its minima, so a higher saddle may lie there. In r²SCAN+rVV10 another proposed path, which wasn't followed, has a saddle 2.0 eV lower. Only a part of the step has a saddle."}, {"member": "β-ZrF₄(100)", "note": "F* + AlCl(CH₃)₂ → Cl* + AlF(CH₃)₂. Al goes to a terminal F that isn't bonded to that Zr atom. The Al–F bond is already made at the path's start, and its forming may have a barrier. In r²SCAN+rVV10 this path's own products lie 1.6 eV above the saddle. Its own record lists a doubt.", "r²SCAN+rVV10": 0.61, "HSE06-D3(BJ)": 0.64, "rev-vdW-DF2": 0.62, "RPBE": 0.71, "ωB97M-V": 0.59}, {"member": "β-ZrF₄(100) with one added ZrF₄ unit", "note": "No reliable value was found."}], "agreement": {"margin": 0.03, "all methods but RPBE": {"on_each_member's_sign": {"agree": 6, "disagree": 0}, "on_each_pair's_order": {"agree": 12, "disagree": 2, "too_close_to_tell": 1}}, "all methods": {"on_each_member's_sign": {"agree": 6, "disagree": 0}, "on_each_pair's_order": {"agree": 11, "disagree": 3, "too_close_to_tell": 1}}, "HSE06-D3(BJ) against r²SCAN+rVV10": {"on_each_member's_sign": {"agree": 6, "disagree": 0}, "on_each_pair's_order": {"agree": 12, "disagree": 2, "too_close_to_tell": 1}, "mean_difference": 0.0883, "mean_absolute_difference_as_percent_of_the_mean_size": 13.5, "mean_absolute_difference_in_changes_between_members_as_percent_of_their_mean_size": 32.8}, "rev-vdW-DF2 against r²SCAN+rVV10": {"on_each_member's_sign": {"agree": 6, "disagree": 0}, "on_each_pair's_order": {"agree": 12, "disagree": 1, "too_close_to_tell": 2}, "mean_difference": 0.0133, "mean_absolute_difference_as_percent_of_the_mean_size": 6.1, "mean_absolute_difference_in_changes_between_members_as_percent_of_their_mean_size": 21.3}, "ωB97M-V against r²SCAN+rVV10": {"on_each_member's_sign": {"agree": 5, "disagree": 0}, "on_each_pair's_order": {"agree": 7, "disagree": 0, "too_close_to_tell": 3}, "mean_difference": -0.008, "mean_absolute_difference_as_percent_of_the_mean_size": 3.9, "mean_absolute_difference_in_changes_between_members_as_percent_of_their_mean_size": 24.3}, "RPBE against r²SCAN+rVV10": {"on_each_member's_sign": {"agree": 6, "disagree": 0}, "on_each_pair's_order": {"agree": 12, "disagree": 2, "too_close_to_tell": 1}, "mean_difference": 0.197, "mean_absolute_difference_as_percent_of_the_mean_size": 37.8, "mean_absolute_difference_in_changes_between_members_as_percent_of_their_mean_size": 104.2}}}, {"quantity": "the largest rise on the whole way from the reactants to the products, any desorption included, in eV", "methods_and_checks": ["A model of a step in thermal atomic layer etching. Materials and reagents are varied systematically, so this pair needn't be a known or workable etch. A star marks what is bound to the surface. Each gas is the one written molecule, though some would condense or form dimers, as those of Al and Ga do strongly. Plane-wave PAW DFT on slabs in the DFT code, with no zero-point terms. A learned potential proposed the structures, r²SCAN+rVV10 converged them, and any other method is a single point on those. This sort missed our check against the temperatures at which chlorosilanes begin to exchange Cl for F on fluoride powders, which tests only an order. Over 14 cases, the path's highest point over the free reagent in r²SCAN+rVV10 put 16 of 22 like pairs (73%) in the measured order, where the mark was 75% and chance gives 50%. No other reagent or sort of surface was tested. Si(CH₃)₄, which doesn't react, lay above SiCl₄ on 5 of the 5 fluorides that have both values, where the mark was 5 of 6. No single step's measured barrier was found. RPBE has no dispersion term, so can put a state that dispersion binds, as it does a large adsorbed molecule, far too high. The methods' agreement is therefore also counted without it. A search with twice the effort and another seed led DFT to a highest saddle or a product over 0.1 eV lower in 8 of 28 repeated cases (by up to 1.19 eV), and to another sort of outcome in 3. On bare oxides alone, it found a lower one in 4 of 7. "], "members": [{"member": "GaF₃(01-12) at its fivefold site", "note": "F* + AlCl(CH₃)₂ → Cl* + AlF(CH₃)₂. Al goes to a terminal F that isn't bonded to that Ga atom. Once the gas had left, the ligand moved to another atom. Its starting surface may be metastable. Other bonds changed too, so its value isn't this step's."}, {"member": "HfF₄(100)", "note": "F* + AlCl(CH₃)₂ → Cl* + AlF(CH₃)₂. Al goes to a terminal F that isn't bonded to that Hf atom. The Al–F bond is already made at the path's start, and its forming may have a barrier. In r²SCAN+rVV10 this path's own products lie 1.3 eV above the saddle. It runs up to products 0.2 eV above their lowest form. Its own record lists a doubt. ", "r²SCAN+rVV10": 2.16, "HSE06-D3(BJ)": 2.1, "rev-vdW-DF2": 1.87, "RPBE": 1.14, "ωB97M-V": 2.11}, {"member": "InF₃(01-12)", "note": "F* + AlCl(CH₃)₂ → Cl* + AlF(CH₃)₂. Al goes to a bridging F of the same In atom. Another pose relaxed to a reacted state, so there may be an easier way. The Al–F bond is already made at the path's start, and its forming may have a barrier. In r²SCAN+rVV10 this path's own products lie 0.9 eV above the saddle. No path was converged up to one of its minima, so a higher saddle may lie there. In r²SCAN+rVV10 it is the leaving molecule's desorption (with any later settling of the surface), after the exchange, from the most strongly bound state that a separate search found, into which no path was calculated. Along the path alone it's 2.31 eV. Its own record lists a doubt.", "r²SCAN+rVV10": 2.45, "HSE06-D3(BJ)": 2.36, "rev-vdW-DF2": 2.09, "RPBE": 1.89, "ωB97M-V": 2.38}, {"member": "LaF₃(0001)", "note": "F* + AlCl(CH₃)₂ → Cl* + AlF(CH₃)₂. Al goes to a bridging F that isn't bonded to that La atom. The Al–F bond is already made at the path's start, and its forming may have a barrier. The path starts after a move of one of the surface's F, whose barrier is unknown. In r²SCAN+rVV10 this path's own products lie 1.1 eV above the saddle. Once the gas had left, the ligand moved to another atom. Only a part of the step has a saddle, so this path may rise further. In r²SCAN+rVV10 it is the leaving molecule's desorption (with any later settling of the surface), after the exchange, from the most strongly bound state that a separate search found, into which no path was calculated. Along the path alone it's 1.50 eV. Its own record lists a doubt.", "r²SCAN+rVV10": 1.96, "HSE06-D3(BJ)": 1.97, "rev-vdW-DF2": 1.64, "RPBE": 0.73, "ωB97M-V": 1.92}, {"member": "ScF₃(100) at its fivefold site", "note": "F* + AlCl(CH₃)₂ → Cl* + AlF(CH₃)₂. Al goes to a bridging F of the same Sc atom. In r²SCAN+rVV10 this path's own products lie 1.4 eV above the saddle. No path was converged up to one of its minima, so a higher saddle may lie there. In r²SCAN+rVV10 another proposed path, which wasn't followed, has a saddle 0.2 eV lower. Its rise runs up to a product that has a lower form."}, {"member": "ZnF₂(110)", "note": "F* + AlCl(CH₃)₂ → Cl* + AlF(CH₃)₂. Al goes to a bridging F of the same Zn atom. The Al–F bond is already made at the path's start, and its forming may have a barrier. In r²SCAN+rVV10 this path's own products lie 2.3 eV above the saddle. Other bonds have also changed by the path's end. Another bond has changed by its saddle, so its barrier may be partly another reaction's. Its path ends far above the lowest product."}, {"member": "fluorinated monoclinic HfO₂(-111), with 18.3 F per nm²", "note": "F* + AlCl(CH₃)₂ → Cl* + AlF(CH₃)₂. Al goes to a bridging F that isn't bonded to that Hf atom. In r²SCAN+rVV10 this path's own products lie 0.7 eV above the saddle. In r²SCAN+rVV10 another proposed path, which wasn't followed, has a saddle 0.7 eV lower. Once the gas had left, the ligand moved to another atom. It runs up to this path's own products, which may lie far above their lowest form. In r²SCAN+rVV10 it is the leaving molecule's desorption (with any later settling of the surface), after the exchange, from the most strongly bound state that a separate search found, into which no path was calculated. Along the path alone it's 1.55 eV. Its own record lists a doubt.", "r²SCAN+rVV10": 2.02, "HSE06-D3(BJ)": 2.03, "rev-vdW-DF2": 1.64, "RPBE": 1.05, "ωB97M-V": 2.03}, {"member": "fluorinated monoclinic ZrO₂(-111), with 18.0 F per nm²", "note": "F* + AlCl(CH₃)₂ → Cl* + AlF(CH₃)₂. Al goes to a bridging F that isn't bonded to that Zr atom. In r²SCAN+rVV10 this path's own products lie 0.8 eV above the saddle. In r²SCAN+rVV10 another proposed path, which wasn't followed, has a saddle 0.6 eV lower. Once the gas had left, the ligand moved to another atom. In r²SCAN+rVV10 it is the leaving molecule's desorption (with any later settling of the surface), after the exchange, from the most strongly bound state that a separate search found, into which no path was calculated. Along the path alone it's 1.54 eV. Its own record lists a doubt.", "r²SCAN+rVV10": 1.96, "HSE06-D3(BJ)": 2.01, "rev-vdW-DF2": 1.62, "RPBE": 0.97, "ωB97M-V": 1.99}, {"member": "fluorinated wurtzite ZnO(10-10), with 11.9 F per nm²", "note": "F* + AlCl(CH₃)₂ → Cl* + AlF(CH₃)₂. Al goes to a bridging F of the same Zn atom. The Al–F bond is already made at the path's start, and its forming may have a barrier. In r²SCAN+rVV10 this path's own products lie 1.2 eV above the saddle. DFT also followed a path whose top lies 0.13 eV lower. It's on the prepared surface, which can rebuild to a lower form. In r²SCAN+rVV10 it is the leaving molecule's desorption (with any later settling of the surface), after the exchange, from the most strongly bound state that a separate search found, into which no path was calculated. Along the path alone it's 1.76 eV. Its own record lists a doubt.", "r²SCAN+rVV10": 1.92, "HSE06-D3(BJ)": 1.76, "rev-vdW-DF2": 1.5, "RPBE": 0.45}, {"member": "fluorinated α-Al₂O₃(0001), with 10.2 F per nm²", "note": "F* + AlCl(CH₃)₂ → Cl* + AlF(CH₃)₂. Al goes to a bridging F of the same Al atom. No path was found."}, {"member": "fluorinated α-Al₂O₃(0001), with 15.3 F per nm²", "note": "F* + AlCl(CH₃)₂ → Cl* + AlF(CH₃)₂. Al goes to a bridging F of the same Al atom. The path also pulls the metal atom from its site. In r²SCAN+rVV10 this path's own products lie 1.2 eV above the saddle. In r²SCAN+rVV10 another proposed path, which wasn't followed, has a saddle 0.2 eV lower. Its path ends far above the lowest product."}, {"member": "fluorinated β-Ga₂O₃(010), with 11.6 F per nm²", "note": "No reliable value was found."}, {"member": "α-AlF₃(01-12) at its fivefold site", "note": "No reliable value was found."}, {"member": "α-AlF₃(01-12) at its sixfold site", "note": "F* + AlCl(CH₃)₂ → Cl* + AlF(CH₃)₂. Al goes to a terminal F that isn't bonded to that Al atom. Once the gas had left, the ligand moved to another atom. No saddle was found on its path, and the barrier is unknown."}, {"member": "α-AlF₃(01-12) with one added AlF₃ unit", "note": "F* + AlCl(CH₃)₂ → Cl* + AlF(CH₃)₂. Al goes to a bridging F of the same Al atom. No path was converged up to one of its minima, so a higher saddle may lie there. In r²SCAN+rVV10 another proposed path, which wasn't followed, has a saddle 2.0 eV lower. Only a part of the step has a saddle, so this path may rise further. Its own record lists a doubt.", "r²SCAN+rVV10": 2.82, "HSE06-D3(BJ)": 2.68, "rev-vdW-DF2": 2.49, "RPBE": 2.3, "ωB97M-V": 2.73}, {"member": "β-ZrF₄(100)", "note": "F* + AlCl(CH₃)₂ → Cl* + AlF(CH₃)₂. Al goes to a terminal F that isn't bonded to that Zr atom. The Al–F bond is already made at the path's start, and its forming may have a barrier. In r²SCAN+rVV10 this path's own products lie 1.6 eV above the saddle. Its rise runs up to a product that has a lower form."}, {"member": "β-ZrF₄(100) with one added ZrF₄ unit", "note": "F* + AlCl(CH₃)₂ → Cl* + AlF(CH₃)₂. Al goes to a terminal F of the same Zr atom. In r²SCAN+rVV10 this path's own products lie 1.0 eV above the saddle. No path was converged up to one of its minima, so a higher saddle may lie there. Its starting surface lies 0.1 eV above its lowest form. In r²SCAN+rVV10 it is the leaving molecule's desorption (with any later settling of the surface), after the exchange, from the most strongly bound state that was found, into which no path was calculated. Along the path alone it's 2.16 eV. It runs up to products 0.2 eV above their lowest form. Its own record lists a doubt.", "r²SCAN+rVV10": 2.55, "HSE06-D3(BJ)": 2.47, "rev-vdW-DF2": 2.16, "RPBE": 1.12, "ωB97M-V": 2.56}], "agreement": {"margin": 0.03, "all methods but RPBE": {"on_each_member's_sign": {"agree": 8, "disagree": 0}, "on_each_pair's_order": {"agree": 25, "disagree": 0, "too_close_to_tell": 3}}, "all methods": {"on_each_member's_sign": {"agree": 8, "disagree": 0}, "on_each_pair's_order": {"agree": 23, "disagree": 1, "too_close_to_tell": 4}}, "HSE06-D3(BJ) against r²SCAN+rVV10": {"on_each_member's_sign": {"agree": 8, "disagree": 0}, "on_each_pair's_order": {"agree": 26, "disagree": 0, "too_close_to_tell": 2}, "mean_difference": -0.0575, "mean_absolute_difference_as_percent_of_the_mean_size": 3.4, "mean_absolute_difference_in_changes_between_members_as_percent_of_their_mean_size": 23.4}, "rev-vdW-DF2 against r²SCAN+rVV10": {"on_each_member's_sign": {"agree": 8, "disagree": 0}, "on_each_pair's_order": {"agree": 25, "disagree": 0, "too_close_to_tell": 3}, "mean_difference": -0.354, "mean_absolute_difference_as_percent_of_the_mean_size": 15.9, "mean_absolute_difference_in_changes_between_members_as_percent_of_their_mean_size": 13.2}, "ωB97M-V against r²SCAN+rVV10": {"on_each_member's_sign": {"agree": 7, "disagree": 0}, "on_each_pair's_order": {"agree": 20, "disagree": 0, "too_close_to_tell": 1}, "mean_difference": -0.0286, "mean_absolute_difference_as_percent_of_the_mean_size": 1.9, "mean_absolute_difference_in_changes_between_members_as_percent_of_their_mean_size": 13.8}, "RPBE against r²SCAN+rVV10": {"on_each_member's_sign": {"agree": 8, "disagree": 0}, "on_each_pair's_order": {"agree": 25, "disagree": 1, "too_close_to_tell": 2}, "mean_difference": -1.02, "mean_absolute_difference_as_percent_of_the_mean_size": 45.9, "mean_absolute_difference_in_changes_between_members_as_percent_of_their_mean_size": 108.7}}}, {"quantity": "the saddle's energy from the gas, in eV", "methods_and_checks": ["A model of a step in thermal atomic layer etching. Materials and reagents are varied systematically, so this pair needn't be a known or workable etch. A star marks what is bound to the surface. Each gas is the one written molecule, though some would condense or form dimers, as those of Al and Ga do strongly. Plane-wave PAW DFT on slabs in the DFT code, with no zero-point terms. A learned potential proposed the structures, r²SCAN+rVV10 converged them, and any other method is a single point on those. This sort missed our check against the temperatures at which chlorosilanes begin to exchange Cl for F on fluoride powders, which tests only an order. Over 14 cases, the path's highest point over the free reagent in r²SCAN+rVV10 put 16 of 22 like pairs (73%) in the measured order, where the mark was 75% and chance gives 50%. No other reagent or sort of surface was tested. Si(CH₃)₄, which doesn't react, lay above SiCl₄ on 5 of the 5 fluorides that have both values, where the mark was 5 of 6. No single step's measured barrier was found. RPBE has no dispersion term, so can put a state that dispersion binds, as it does a large adsorbed molecule, far too high. The methods' agreement is therefore also counted without it. A search with twice the effort and another seed led DFT to a highest saddle or a product over 0.1 eV lower in 8 of 28 repeated cases (by up to 1.19 eV), and to another sort of outcome in 3. On bare oxides alone, it found a lower one in 4 of 7. "], "members": [{"member": "GaF₃(01-12) at its fivefold site", "note": "F* + AlCl(CH₃)₂ → Cl* + AlF(CH₃)₂. Al goes to a terminal F that isn't bonded to that Ga atom. Once the gas had left, the ligand moved to another atom. Its starting surface may be metastable. The path rises with no saddle."}, {"member": "HfF₄(100)", "note": "F* + AlCl(CH₃)₂ → Cl* + AlF(CH₃)₂. Al goes to a terminal F that isn't bonded to that Hf atom. The Al–F bond is already made at the path's start, and its forming may have a barrier. In r²SCAN+rVV10 this path's own products lie 1.3 eV above the saddle. Its own record lists a doubt. Its saddle is very loose, or another motion's. ", "r²SCAN+rVV10": -1.03, "HSE06-D3(BJ)": -0.97, "rev-vdW-DF2": -0.78, "RPBE": 0.2, "ωB97M-V": -1.07}, {"member": "InF₃(01-12)", "note": "F* + AlCl(CH₃)₂ → Cl* + AlF(CH₃)₂. Al goes to a bridging F of the same In atom. Another pose relaxed to a reacted state, so there may be an easier way. The Al–F bond is already made at the path's start, and its forming may have a barrier. In r²SCAN+rVV10 this path's own products lie 0.9 eV above the saddle. No path was converged up to one of its minima, so a higher saddle may lie there. Its own record lists a doubt.", "r²SCAN+rVV10": -1.07, "HSE06-D3(BJ)": -0.82, "rev-vdW-DF2": -0.73, "RPBE": 0.71, "ωB97M-V": -0.95}, {"member": "LaF₃(0001)", "note": "F* + AlCl(CH₃)₂ → Cl* + AlF(CH₃)₂. Al goes to a bridging F that isn't bonded to that La atom. The Al–F bond is already made at the path's start, and its forming may have a barrier. The path starts after a move of one of the surface's F, whose barrier is unknown. In r²SCAN+rVV10 this path's own products lie 1.1 eV above the saddle. Once the gas had left, the ligand moved to another atom. Only a part of the step has a saddle."}, {"member": "ScF₃(100) at its fivefold site", "note": "F* + AlCl(CH₃)₂ → Cl* + AlF(CH₃)₂. Al goes to a bridging F of the same Sc atom. In r²SCAN+rVV10 this path's own products lie 1.4 eV above the saddle. No path was converged up to one of its minima, so a higher saddle may lie there. In r²SCAN+rVV10 another proposed path, which wasn't followed, has a saddle 0.2 eV lower. Its path's highest saddle is another motion's."}, {"member": "ZnF₂(110)", "note": "F* + AlCl(CH₃)₂ → Cl* + AlF(CH₃)₂. Al goes to a bridging F of the same Zn atom. The Al–F bond is already made at the path's start, and its forming may have a barrier. In r²SCAN+rVV10 this path's own products lie 2.3 eV above the saddle. Other bonds have also changed by the path's end. Another bond has changed by its saddle, so its barrier may be partly another reaction's. Other bonds changed too, so its value isn't this step's."}, {"member": "fluorinated monoclinic HfO₂(-111), with 18.3 F per nm²", "note": "F* + AlCl(CH₃)₂ → Cl* + AlF(CH₃)₂. Al goes to a bridging F that isn't bonded to that Hf atom. In r²SCAN+rVV10 this path's own products lie 0.7 eV above the saddle. In r²SCAN+rVV10 another proposed path, which wasn't followed, has a saddle 0.7 eV lower. Once the gas had left, the ligand moved to another atom. Its own record lists a doubt.", "r²SCAN+rVV10": -0.64, "HSE06-D3(BJ)": -0.65, "rev-vdW-DF2": -0.34, "RPBE": 1.02, "ωB97M-V": -0.72}, {"member": "fluorinated monoclinic ZrO₂(-111), with 18.0 F per nm²", "note": "F* + AlCl(CH₃)₂ → Cl* + AlF(CH₃)₂. Al goes to a bridging F that isn't bonded to that Zr atom. In r²SCAN+rVV10 this path's own products lie 0.8 eV above the saddle. In r²SCAN+rVV10 another proposed path, which wasn't followed, has a saddle 0.6 eV lower. Once the gas had left, the ligand moved to another atom. Its own record lists a doubt.", "r²SCAN+rVV10": -0.69, "HSE06-D3(BJ)": -0.71, "rev-vdW-DF2": -0.41, "RPBE": 0.93, "ωB97M-V": -0.73}, {"member": "fluorinated wurtzite ZnO(10-10), with 11.9 F per nm²", "note": "F* + AlCl(CH₃)₂ → Cl* + AlF(CH₃)₂. Al goes to a bridging F of the same Zn atom. The Al–F bond is already made at the path's start, and its forming may have a barrier. In r²SCAN+rVV10 this path's own products lie 1.2 eV above the saddle. DFT also followed a path whose top lies 0.13 eV lower. It's on the prepared surface, which can rebuild to a lower form. Its own record lists a doubt.", "r²SCAN+rVV10": -1.88, "HSE06-D3(BJ)": -1.78, "rev-vdW-DF2": -1.52, "RPBE": -0.3}, {"member": "fluorinated α-Al₂O₃(0001), with 10.2 F per nm²", "note": "F* + AlCl(CH₃)₂ → Cl* + AlF(CH₃)₂. Al goes to a bridging F of the same Al atom. No path was found."}, {"member": "fluorinated α-Al₂O₃(0001), with 15.3 F per nm²", "note": "F* + AlCl(CH₃)₂ → Cl* + AlF(CH₃)₂. Al goes to a bridging F of the same Al atom. The path also pulls the metal atom from its site. In r²SCAN+rVV10 this path's own products lie 1.2 eV above the saddle. In r²SCAN+rVV10 another proposed path, which wasn't followed, has a saddle 0.2 eV lower. Its path ends far above the lowest product."}, {"member": "fluorinated β-Ga₂O₃(010), with 11.6 F per nm²", "note": "F* + AlCl(CH₃)₂ → Cl* + AlF(CH₃)₂. Al goes to a terminal F that isn't bonded to that Ga atom. The Al–F bond is already made at the path's start, and its forming may have a barrier. In r²SCAN+rVV10 this path's own products lie 1.1 eV above the saddle. Other bonds have also changed by the path's end. Once the gas had left, the ligand moved to another atom. It's on the prepared surface, which can rebuild to a lower form. Its own record lists a doubt.", "r²SCAN+rVV10": -1.67, "HSE06-D3(BJ)": -1.53, "rev-vdW-DF2": -1.3, "RPBE": -0.02, "ωB97M-V": -1.67}, {"member": "α-AlF₃(01-12) at its fivefold site", "note": "F* + AlCl(CH₃)₂ → Cl* + AlF(CH₃)₂. Al goes to a bridging F that isn't bonded to that Al atom. In r²SCAN+rVV10 this path's own products lie 1.7 eV above the saddle. Once the gas had left, the ligand moved to another atom. Its starting surface may be metastable. Only a part of the step has a saddle."}, {"member": "α-AlF₃(01-12) at its sixfold site", "note": "F* + AlCl(CH₃)₂ → Cl* + AlF(CH₃)₂. Al goes to a terminal F that isn't bonded to that Al atom. Once the gas had left, the ligand moved to another atom. No saddle was found on its path, and the barrier is unknown."}, {"member": "α-AlF₃(01-12) with one added AlF₃ unit", "note": "F* + AlCl(CH₃)₂ → Cl* + AlF(CH₃)₂. Al goes to a bridging F of the same Al atom. No path was converged up to one of its minima, so a higher saddle may lie there. In r²SCAN+rVV10 another proposed path, which wasn't followed, has a saddle 2.0 eV lower. Only a part of the step has a saddle."}, {"member": "β-ZrF₄(100)", "note": "F* + AlCl(CH₃)₂ → Cl* + AlF(CH₃)₂. Al goes to a terminal F that isn't bonded to that Zr atom. The Al–F bond is already made at the path's start, and its forming may have a barrier. In r²SCAN+rVV10 this path's own products lie 1.6 eV above the saddle. Its own record lists a doubt.", "r²SCAN+rVV10": -1.16, "HSE06-D3(BJ)": -1.06, "rev-vdW-DF2": -0.82, "RPBE": 0.37, "ωB97M-V": -1.18}, {"member": "β-ZrF₄(100) with one added ZrF₄ unit", "note": "No reliable value was found."}], "agreement": {"margin": 0.03, "all methods but RPBE": {"on_each_member's_sign": {"agree": 7, "disagree": 0}, "on_each_pair's_order": {"agree": 19, "disagree": 1, "too_close_to_tell": 1}}, "all methods": {"on_each_member's_sign": {"agree": 1, "disagree": 5, "too_close_to_tell": 1}, "on_each_pair's_order": {"agree": 18, "disagree": 2, "too_close_to_tell": 1}}, "HSE06-D3(BJ) against r²SCAN+rVV10": {"on_each_member's_sign": {"agree": 7, "disagree": 0}, "on_each_pair's_order": {"agree": 20, "disagree": 1}, "mean_difference": 0.0886, "mean_absolute_difference_as_percent_of_the_mean_size": 8.4, "mean_absolute_difference_in_changes_between_members_as_percent_of_their_mean_size": 19.8}, "rev-vdW-DF2 against r²SCAN+rVV10": {"on_each_member's_sign": {"agree": 7, "disagree": 0}, "on_each_pair's_order": {"agree": 20, "disagree": 1}, "mean_difference": 0.32, "mean_absolute_difference_as_percent_of_the_mean_size": 27.5, "mean_absolute_difference_in_changes_between_members_as_percent_of_their_mean_size": 9.6}, "ωB97M-V against r²SCAN+rVV10": {"on_each_member's_sign": {"agree": 6, "disagree": 0}, "on_each_pair's_order": {"agree": 13, "disagree": 1, "too_close_to_tell": 1}, "mean_difference": -0.01, "mean_absolute_difference_as_percent_of_the_mean_size": 4.8, "mean_absolute_difference_in_changes_between_members_as_percent_of_their_mean_size": 17.3}, "RPBE against r²SCAN+rVV10": {"on_each_member's_sign": {"agree": 1, "disagree": 5, "too_close_to_tell": 1}, "on_each_pair's_order": {"agree": 19, "disagree": 2}, "mean_difference": 1.58, "mean_absolute_difference_as_percent_of_the_mean_size": 135.7, "mean_absolute_difference_in_changes_between_members_as_percent_of_their_mean_size": 34.1}}}, {"quantity": "the reaction energy, in eV", "methods_and_checks": ["A model of a step in thermal atomic layer etching. Materials and reagents are varied systematically, so this pair needn't be a known or workable etch. A star marks what is bound to the surface. Each gas is the one written molecule, though some would condense or form dimers, as those of Al and Ga do strongly. Plane-wave PAW DFT on slabs in the DFT code, with no zero-point terms. A learned potential proposed the structures, r²SCAN+rVV10 converged them, and any other method is a single point on those. This sort missed our check against the temperatures at which chlorosilanes begin to exchange Cl for F on fluoride powders, which tests only an order. Over 14 cases, the path's highest point over the free reagent in r²SCAN+rVV10 put 16 of 22 like pairs (73%) in the measured order, where the mark was 75% and chance gives 50%. No other reagent or sort of surface was tested. Si(CH₃)₄, which doesn't react, lay above SiCl₄ on 5 of the 5 fluorides that have both values, where the mark was 5 of 6. No single step's measured barrier was found. RPBE has no dispersion term, so can put a state that dispersion binds, as it does a large adsorbed molecule, far too high. The methods' agreement is therefore also counted without it. A search with twice the effort and another seed led DFT to a highest saddle or a product over 0.1 eV lower in 8 of 28 repeated cases (by up to 1.19 eV), and to another sort of outcome in 3. On bare oxides alone, it found a lower one in 4 of 7. "], "members": [{"member": "GaF₃(01-12) at its fivefold site", "note": "F* + AlCl(CH₃)₂ → Cl* + AlF(CH₃)₂. Once the gas had left, the ligand moved to another atom. Its starting surface may be metastable. Other bonds changed too, so its value isn't this step's."}, {"member": "HfF₄(100)", "note": "F* + AlCl(CH₃)₂ → Cl* + AlF(CH₃)₂. The surface after is in the lowest form that was found with the ligand on that atom, and not the path's own. Its own record lists a doubt.", "r²SCAN+rVV10": 0.15, "rev-vdW-DF2": 0.16, "RPBE": 0.4, "HSE06-D3(BJ)": 0.12, "ωB97M-V": 0.1}, {"member": "InF₃(01-12)", "note": "F* + AlCl(CH₃)₂ → Cl* + AlF(CH₃)₂. Its own record lists a doubt.", "r²SCAN+rVV10": -0.2, "HSE06-D3(BJ)": -0.23, "rev-vdW-DF2": -0.28, "RPBE": -0.04, "ωB97M-V": -0.22}, {"member": "LaF₃(0001)", "note": "F* + AlCl(CH₃)₂ → Cl* + AlF(CH₃)₂. Once the gas had left, the ligand moved to another atom. Its own record lists a doubt.", "r²SCAN+rVV10": -0.35, "HSE06-D3(BJ)": -0.43, "rev-vdW-DF2": -0.33, "RPBE": -0.13, "ωB97M-V": -0.41}, {"member": "ScF₃(100) at its fivefold site", "note": "F* + AlCl(CH₃)₂ → Cl* + AlF(CH₃)₂. The surface after is in the lowest form that was found with the ligand on that atom, and not the path's own. Its own record lists a doubt.", "r²SCAN+rVV10": -0.15, "rev-vdW-DF2": -0.01, "RPBE": 0.41, "HSE06-D3(BJ)": -0.05, "ωB97M-V": -0.15}, {"member": "ZnF₂(110)", "note": "F* + AlCl(CH₃)₂ → Cl* + AlF(CH₃)₂. The forms with several ligands are from one search alone. The surface after is in the lowest form that was found with the ligand on that atom, and not the path's own. Its own record lists a doubt.", "r²SCAN+rVV10": -0.52, "rev-vdW-DF2": -0.5, "RPBE": -0.18, "HSE06-D3(BJ)": -0.53, "ωB97M-V": -0.48}, {"member": "fluorinated monoclinic HfO₂(-111), with 18.3 F per nm²", "note": "F* + AlCl(CH₃)₂ → Cl* + AlF(CH₃)₂. Once the gas had left, the ligand moved to another atom. It's to the product of this one path. Its own record lists a doubt.", "r²SCAN+rVV10": 0.1, "HSE06-D3(BJ)": -0.01, "rev-vdW-DF2": 0.07, "RPBE": 0.24, "ωB97M-V": 0.09}, {"member": "fluorinated monoclinic ZrO₂(-111), with 18.0 F per nm²", "note": "F* + AlCl(CH₃)₂ → Cl* + AlF(CH₃)₂. Once the gas had left, the ligand moved to another atom. A first search with the ligand held on the reacting atom put it 0.3 eV higher in r²SCAN+rVV10. Its own record lists a doubt.", "r²SCAN+rVV10": 0.1, "HSE06-D3(BJ)": -0.03, "rev-vdW-DF2": 0.05, "RPBE": 0.2, "ωB97M-V": 0.09}, {"member": "fluorinated wurtzite ZnO(10-10), with 11.9 F per nm²", "note": "F* + AlCl(CH₃)₂ → Cl* + AlF(CH₃)₂. It's on the prepared surface, which can rebuild to a lower form. Its own record lists a doubt.", "r²SCAN+rVV10": -0.65, "HSE06-D3(BJ)": -0.7, "rev-vdW-DF2": -0.67, "RPBE": -0.51}, {"member": "fluorinated α-Al₂O₃(0001), with 10.2 F per nm²", "note": "F* + AlCl(CH₃)₂ → Cl* + AlF(CH₃)₂. Its own record lists a doubt. ", "r²SCAN+rVV10": 1.07, "HSE06-D3(BJ)": 0.9, "rev-vdW-DF2": 1.0, "RPBE": 1.23, "ωB97M-V": 1.02}, {"member": "fluorinated α-Al₂O₃(0001), with 15.3 F per nm²", "note": "F* + AlCl(CH₃)₂ → Cl* + AlF(CH₃)₂. The forms with several ligands are from one search alone. The surface after is in the lowest form that was found with the ligand on that atom, and not the path's own. r²SCAN+rVV10 chose that product, and in RPBE the path's own is lower. Its own record lists a doubt.", "r²SCAN+rVV10": 1.12, "rev-vdW-DF2": 1.03, "RPBE": 1.29, "HSE06-D3(BJ)": 0.97, "ωB97M-V": 1.03}, {"member": "fluorinated β-Ga₂O₃(010), with 11.6 F per nm²", "note": "F* + AlCl(CH₃)₂ → Cl* + AlF(CH₃)₂. Once the gas had left, the ligand moved to another atom. A first search with the ligand held on the reacting atom put it 0.3 eV higher in r²SCAN+rVV10. It's on the prepared surface, which can rebuild to a lower form. Its own record lists a doubt.", "r²SCAN+rVV10": -0.54, "HSE06-D3(BJ)": -0.59, "rev-vdW-DF2": -0.57, "RPBE": -0.4, "ωB97M-V": -0.59}, {"member": "α-AlF₃(01-12) at its fivefold site", "note": "No reliable value was found."}, {"member": "α-AlF₃(01-12) at its sixfold site", "note": "F* + AlCl(CH₃)₂ → Cl* + AlF(CH₃)₂. Once the gas had left, the ligand moved to another atom. A first search with the ligand held on the reacting atom put it 0.5 eV higher in r²SCAN+rVV10.", "r²SCAN+rVV10": 0.13, "HSE06-D3(BJ)": 0.1, "rev-vdW-DF2": 0.1, "RPBE": 0.2, "ωB97M-V": 0.09}, {"member": "α-AlF₃(01-12) with one added AlF₃ unit", "note": "F* + AlCl(CH₃)₂ → Cl* + AlF(CH₃)₂. The surface after is in the lowest form that was found with the ligand on that atom, and not the path's own. In that form the metal atom has moved by 3.6 Å, and the value includes that. Its own record lists a doubt.", "r²SCAN+rVV10": 0.25, "rev-vdW-DF2": 0.16, "RPBE": 0.32, "HSE06-D3(BJ)": 0.22, "ωB97M-V": 0.2}, {"member": "β-ZrF₄(100)", "note": "F* + AlCl(CH₃)₂ → Cl* + AlF(CH₃)₂. The surface after is in the lowest form that was found with the ligand on that atom, and not the path's own. Its own record lists a doubt.", "r²SCAN+rVV10": 0.12, "rev-vdW-DF2": 0.14, "RPBE": 0.4, "HSE06-D3(BJ)": 0.11, "ωB97M-V": 0.1}, {"member": "β-ZrF₄(100) with one added ZrF₄ unit", "note": "F* + AlCl(CH₃)₂ → Cl* + AlF(CH₃)₂. The surfaces before and after are each in the lowest form that was found with the ligand on that atom, and not the path's own. r²SCAN+rVV10 chose those forms, and in rev-vdW-DF2, RPBE and HSE06-D3(BJ) the path's own starting surface is lower. Its own record lists a doubt.", "r²SCAN+rVV10": 0.15, "rev-vdW-DF2": -0.05, "RPBE": -0.44, "HSE06-D3(BJ)": -0.03, "ωB97M-V": 0.17}], "agreement": {"margin": 0.03, "all methods but RPBE": {"on_each_member's_sign": {"agree": 11, "disagree": 1, "too_close_to_tell": 3}, "on_each_pair's_order": {"agree": 83, "disagree": 6, "too_close_to_tell": 16}}, "all methods": {"on_each_member's_sign": {"agree": 11, "disagree": 2, "too_close_to_tell": 2}, "on_each_pair's_order": {"agree": 74, "disagree": 17, "too_close_to_tell": 14}}, "rev-vdW-DF2 against r²SCAN+rVV10": {"on_each_member's_sign": {"agree": 13, "disagree": 1, "too_close_to_tell": 1}, "on_each_pair's_order": {"agree": 87, "disagree": 3, "too_close_to_tell": 15}, "mean_difference": -0.032, "mean_absolute_difference_as_percent_of_the_mean_size": 16.1, "mean_absolute_difference_in_changes_between_members_as_percent_of_their_mean_size": 14.5}, "HSE06-D3(BJ) against r²SCAN+rVV10": {"on_each_member's_sign": {"agree": 12, "disagree": 0, "too_close_to_tell": 3}, "on_each_pair's_order": {"agree": 89, "disagree": 0, "too_close_to_tell": 16}, "mean_difference": -0.064, "mean_absolute_difference_as_percent_of_the_mean_size": 20.7, "mean_absolute_difference_in_changes_between_members_as_percent_of_their_mean_size": 14.8}, "ωB97M-V against r²SCAN+rVV10": {"on_each_member's_sign": {"agree": 14, "disagree": 0}, "on_each_pair's_order": {"agree": 75, "disagree": 0, "too_close_to_tell": 16}, "mean_difference": -0.0279, "mean_absolute_difference_as_percent_of_the_mean_size": 10.3, "mean_absolute_difference_in_changes_between_members_as_percent_of_their_mean_size": 7.4}, "RPBE against r²SCAN+rVV10": {"on_each_member's_sign": {"agree": 13, "disagree": 2}, "on_each_pair's_order": {"agree": 78, "disagree": 13, "too_close_to_tell": 14}, "mean_difference": 0.147, "mean_absolute_difference_as_percent_of_the_mean_size": 60.5, "mean_absolute_difference_in_changes_between_members_as_percent_of_their_mean_size": 39.4}}}, {"quantity": "the adsorption energy, in eV", "methods_and_checks": ["A model of a step in thermal atomic layer etching. Materials and reagents are varied systematically, so this pair needn't be a known or workable etch. A star marks what is bound to the surface. Each gas is the one written molecule, though some would condense or form dimers, as those of Al and Ga do strongly. Plane-wave PAW DFT on slabs in the DFT code, with no zero-point terms. A learned potential proposed the structures, r²SCAN+rVV10 converged them, and any other method is a single point on those. This sort missed our check against the temperatures at which chlorosilanes begin to exchange Cl for F on fluoride powders, which tests only an order. Over 14 cases, the path's highest point over the free reagent in r²SCAN+rVV10 put 16 of 22 like pairs (73%) in the measured order, where the mark was 75% and chance gives 50%. No other reagent or sort of surface was tested. Si(CH₃)₄, which doesn't react, lay above SiCl₄ on 5 of the 5 fluorides that have both values, where the mark was 5 of 6. No single step's measured barrier was found. RPBE has no dispersion term, so can put a state that dispersion binds, as it does a large adsorbed molecule, far too high. The methods' agreement is therefore also counted without it. A search with twice the effort and another seed led DFT to a highest saddle or a product over 0.1 eV lower in 8 of 28 repeated cases (by up to 1.19 eV), and to another sort of outcome in 3. On bare oxides alone, it found a lower one in 4 of 7. "], "members": [{"member": "HfF₄(100)", "note": "F* + AlCl(CH₃)₂ → Cl* + AlF(CH₃)₂. The gas is bound as an adduct, by its Al to the surface's F. Its own record lists a doubt.", "r²SCAN+rVV10": -1.84, "HSE06-D3(BJ)": -1.76, "rev-vdW-DF2": -1.5, "RPBE": -0.4, "ωB97M-V": -1.86}, {"member": "InF₃(01-12)", "note": "F* + AlCl(CH₃)₂ → Cl* + AlF(CH₃)₂. The gas is bound as an adduct, by its Al to the surface's F. Its own record lists a doubt.", "r²SCAN+rVV10": -2.17, "HSE06-D3(BJ)": -2.17, "rev-vdW-DF2": -1.94, "RPBE": -1.18, "ωB97M-V": -2.11}, {"member": "LaF₃(0001)", "note": "F* + AlCl(CH₃)₂ → Cl* + AlF(CH₃)₂. The gas is bound as an adduct, by its Al to the surface's F. Once the gas had left, the ligand moved to another atom. Its own record lists a doubt.", "r²SCAN+rVV10": -1.85, "HSE06-D3(BJ)": -1.96, "rev-vdW-DF2": -1.57, "RPBE": -0.62, "ωB97M-V": -1.85}, {"member": "ScF₃(100) at its fivefold site", "note": "F* + AlCl(CH₃)₂ → Cl* + AlF(CH₃)₂. The gas is bound as an adduct, by its Al to the surface's F. Its own record lists a doubt.", "r²SCAN+rVV10": -2.24, "HSE06-D3(BJ)": -2.21, "rev-vdW-DF2": -1.91, "RPBE": -1.1, "ωB97M-V": -2.23}, {"member": "fluorinated monoclinic HfO₂(-111), with 18.3 F per nm²", "note": "F* + AlCl(CH₃)₂ → Cl* + AlF(CH₃)₂. The gas is bound as an adduct, by its Al to the surface's F. Once the gas had left, the ligand moved to another atom. Its own record lists a doubt.", "r²SCAN+rVV10": -1.45, "HSE06-D3(BJ)": -1.53, "rev-vdW-DF2": -1.15, "RPBE": -0.03, "ωB97M-V": -1.48}, {"member": "fluorinated monoclinic ZrO₂(-111), with 18.0 F per nm²", "note": "F* + AlCl(CH₃)₂ → Cl* + AlF(CH₃)₂. The gas is bound as an adduct, by its Al to the surface's F. Once the gas had left, the ligand moved to another atom. Its own record lists a doubt.", "r²SCAN+rVV10": -1.44, "HSE06-D3(BJ)": -1.64, "rev-vdW-DF2": -1.22, "RPBE": -0.04, "ωB97M-V": -1.5}, {"member": "fluorinated wurtzite ZnO(10-10), with 11.9 F per nm²", "note": "F* + AlCl(CH₃)₂ → Cl* + AlF(CH₃)₂. The gas is bound as an adduct, by its Al to the surface's F. It's on the prepared surface, which can rebuild to a lower form. Its own record lists a doubt.", "r²SCAN+rVV10": -2.02, "HSE06-D3(BJ)": -1.94, "rev-vdW-DF2": -1.66, "RPBE": -0.49}, {"member": "fluorinated α-Al₂O₃(0001), with 10.2 F per nm²", "note": "F* + AlCl(CH₃)₂ → Cl* + AlF(CH₃)₂. The gas is bound as an adduct, by its Al to the surface's F. Its own record lists a doubt.", "r²SCAN+rVV10": -1.76, "HSE06-D3(BJ)": -1.78, "rev-vdW-DF2": -1.53, "RPBE": -0.72, "ωB97M-V": -1.75}, {"member": "fluorinated α-Al₂O₃(0001), with 15.3 F per nm²", "note": "F* + AlCl(CH₃)₂ → Cl* + AlF(CH₃)₂. Its own record lists a doubt.", "r²SCAN+rVV10": -0.41, "HSE06-D3(BJ)": -0.51, "rev-vdW-DF2": -0.35, "RPBE": 0.26, "ωB97M-V": -0.44}, {"member": "fluorinated β-Ga₂O₃(010), with 11.6 F per nm²", "note": "No reliable value was found."}, {"member": "α-AlF₃(01-12) at its fivefold site", "note": "No reliable value was found."}, {"member": "α-AlF₃(01-12) at its sixfold site", "note": "F* + AlCl(CH₃)₂ → Cl* + AlF(CH₃)₂. The gas is bound as an adduct, by its Al to the surface's F. Once the gas had left, the ligand moved to another atom.", "r²SCAN+rVV10": -2.25, "HSE06-D3(BJ)": -2.16, "rev-vdW-DF2": -1.92, "RPBE": -0.96, "ωB97M-V": -2.19}, {"member": "α-AlF₃(01-12) with one added AlF₃ unit", "note": "F* + AlCl(CH₃)₂ → Cl* + AlF(CH₃)₂. The gas is bound as an adduct, by its Al to the surface's F. Its own record lists a doubt.", "r²SCAN+rVV10": -2.21, "HSE06-D3(BJ)": -2.15, "rev-vdW-DF2": -1.91, "RPBE": -0.97, "ωB97M-V": -2.16}, {"member": "β-ZrF₄(100)", "note": "F* + AlCl(CH₃)₂ → Cl* + AlF(CH₃)₂. The gas is bound as an adduct, by its Al to the surface's F. Its own record lists a doubt.", "r²SCAN+rVV10": -1.77, "HSE06-D3(BJ)": -1.7, "rev-vdW-DF2": -1.44, "RPBE": -0.34, "ωB97M-V": -1.77}, {"member": "β-ZrF₄(100) with one added ZrF₄ unit", "note": "F* + AlCl(CH₃)₂ → Cl* + AlF(CH₃)₂. The gas is bound as an adduct, by its Al to the surface's F. Its starting surface lies 0.1 eV above its lowest form. Its own record lists a doubt.", "r²SCAN+rVV10": -1.88, "HSE06-D3(BJ)": -1.76, "rev-vdW-DF2": -1.47, "RPBE": -0.09, "ωB97M-V": -1.9}], "agreement": {"margin": 0.03, "all methods but RPBE": {"on_each_member's_sign": {"agree": 13, "disagree": 0}, "on_each_pair's_order": {"agree": 63, "disagree": 2, "too_close_to_tell": 13}}, "all methods": {"on_each_member's_sign": {"agree": 11, "disagree": 1, "too_close_to_tell": 1}, "on_each_pair's_order": {"agree": 61, "disagree": 11, "too_close_to_tell": 6}}, "HSE06-D3(BJ) against r²SCAN+rVV10": {"on_each_member's_sign": {"agree": 13, "disagree": 0}, "on_each_pair's_order": {"agree": 65, "disagree": 0, "too_close_to_tell": 13}, "mean_difference": 0.00154, "mean_absolute_difference_as_percent_of_the_mean_size": 4.5, "mean_absolute_difference_in_changes_between_members_as_percent_of_their_mean_size": 22.0}, "rev-vdW-DF2 against r²SCAN+rVV10": {"on_each_member's_sign": {"agree": 13, "disagree": 0}, "on_each_pair's_order": {"agree": 64, "disagree": 1, "too_close_to_tell": 13}, "mean_difference": 0.286, "mean_absolute_difference_as_percent_of_the_mean_size": 16.0, "mean_absolute_difference_in_changes_between_members_as_percent_of_their_mean_size": 18.5}, "ωB97M-V against r²SCAN+rVV10": {"on_each_member's_sign": {"agree": 12, "disagree": 0}, "on_each_pair's_order": {"agree": 59, "disagree": 0, "too_close_to_tell": 7}, "mean_difference": 0.0025, "mean_absolute_difference_as_percent_of_the_mean_size": 1.6, "mean_absolute_difference_in_changes_between_members_as_percent_of_their_mean_size": 8.3}, "RPBE against r²SCAN+rVV10": {"on_each_member's_sign": {"agree": 11, "disagree": 1, "too_close_to_tell": 1}, "on_each_pair's_order": {"agree": 61, "disagree": 10, "too_close_to_tell": 7}, "mean_difference": 1.28, "mean_absolute_difference_as_percent_of_the_mean_size": 71.3, "mean_absolute_difference_in_changes_between_members_as_percent_of_their_mean_size": 62.6}}}]}